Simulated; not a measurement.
{"formula": "Co2Si", "space_group": "Pnma", "property": "a calculation that gave no result", "of": {"calculation": "a search for hops in a learned potential", "settings": {"ion": "Co", "by": "interstitial"}}, "method": {"name": "a search for hops in a learned potential, for the crystal as relaxed in r²SCAN", "program": "UPET 0.3.1, and the DFT code"}, "notes": ["The remaining notes are on the crystal's structure and ground state.", "r²SCAN puts the magnetic metals Cr, Fe and Co too low in energy beside many of their compounds, so one that has been made can seem unstable, most of all where that element is among its competing phases.", "r²SCAN can give a metal moments that are too large, or that the real one lacks, and can choose the wrong order."], "caution": "Some of these results are doubtful; see the notes after them.", "structure": {"cell": {"a": 4.853, "b": 3.705, "c": 6.966}, "sites": [["Co", "4c", 0.0353, 0.25, 0.2211], ["Co", "4c", 0.1726, 0.25, 0.5633], ["Si", "4c", 0.201, 0.25, 0.8961]], "relaxed_in": "r²SCAN", "starting_structure": "a measured one from the Crystallography Open Database"}, "ground_state": {"method": "r²SCAN", "program": "dft", "energy_above_hull_meV_per_atom": 4, "magnetic_order": "ferromagnetic"}, "notes_on_the_results": {"notes": ["No barrier is given for interstitial Co, since the search in the learned potential failed to reach the saddle of a hop that may decide the barrier. So DFT had no sound path to calculate. The search ran in the learned potential PET-OMat, in a supercell of 48 atoms that repeats every 8.5 Å, with the crystal's lattice held. The interstitial and its saddles were then relaxed again in a cell of 288 atoms (14.8 Å), whose energies are given. The interstitial can rest in several forms. Form A is at (0.47, 0.25, 0.47), with 2 Co at 2.04 to 2.12 Å and 3 Si at 2.05 to 2.18 Å. Form B, which is 0.38 eV higher, is a pair of Co atoms 2.00 Å apart that share one Co1 site. Energies are counted from the interstitial's lowest form. The interstitial's lowest hops are one from form A to form A, in which 2 atoms move together, by 3.43 and 1.59 Å, with its saddle at 0.10 eV (1.27 in the smaller cell); another from form A to form A, in which 2 atoms move together, by 3.43 and 1.59 Å, at 0.23 eV (1.01 in the smaller cell); one from form A to form A, of 1.94 Å, at 0.70 eV (1.24 in the smaller cell); one from form A to form B, in which 3 atoms move together, by 2.71, 1.59 and 1.01 Å, at 0.72 eV (1.07 in the smaller cell); one from form A to form B, in which 2 atoms move together, by 1.91 and 1.00 Å, at 0.73 eV (1.07 in the smaller cell). Of 40 candidate hops, 13 were followed to a saddle. As the potential relaxes them, without DFT, the hops that it followed to a saddle cross the crystal along a at 0.10 eV, which fails a check and may be far off. That figure doesn't count as a value. Halfway along, and roughly relaxed by the potential in the smaller cell, one hop whose saddle wasn't reached lies at 0.79 eV. The search broke down there, so that is no result. Its band had its highest image at 45.93 eV when given up, which is no result either. Every barrier, place, length and energy here, but the perfect crystal's, comes from structures that the learned potential relaxed and DFT didn't. Fixed settings of the search for hops, unless a run says otherwise: BFGS relaxes the defect's forms to 0.015 eV/Å or for 150 steps, whichever comes first. A band starts with 5 to 9 images between its ends, and has springs of 1 eV/Å² and the improved tangent. FIRE moves it to 0.3 eV/Å or for 25 steps, and then, with its top image climbing and looser limits for the others, to 0.04 eV/Å or for 80 steps. A band that passes a resting place is split there. A top image that hasn't settled is then moved on its own, by BFGS. A hop is given up if its ends relax to other places, if over 0.12 eV/Å is left on its top image, or if an atom jumps over 2.2 Å between images. In a larger cell BFGS relaxes each form and saddle to 0.01 eV/Å or for 110 steps, with a saddle kept from moving along its band. Any band still running 120 minutes into the search is stopped, and so is any relaxation at 180 minutes. Within one search, any second potential only recalculates the energies, with no atom moved, and its figures aren't given here.", "In hindsight, the atoms don't move in step in the hop whose moves are 1.91 and 1.00 Å, though they're said to move together. At the top of its path, at least one of them has under a third of the fastest one's pace, for the length of its move.", "The remaining notes are on the crystal's structure and ground state.", "Learned potentials relaxed some other structures of this formula and put them higher, and DFT didn't calculate them, so one may still be lower."]}, "run_times": {"this_calculation": ["The learned potential PET-OMat, relaxations and nudged elastic bands for an interstitial's hops (49 atoms, at least 13 paths, minima and saddles relaxed again with 289 atoms): 58 min on 16 vCPUs (AMD EPYC)."]}}